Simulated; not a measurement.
{"formula": "Mg2Pb", "space_group": "Fm-3m", "property": "sound speeds, the Debye temperature, and rough estimates of the thermal conductivity", "method": {"name": "Christoffel's equation for sound, starting from the crystal as relaxed in MS2", "program": "VASP 6.6.1", "run_in": "MS2", "by_quantity": ["Debye temperature, longitudinal speed of sound, transverse speed of sound: MS2, from the elastic constants"], "in_general": "The elastic constants, from strained cells in the ground state's own method, give the speeds and the Debye temperature. Cahill's model gives the conductivity of a glass, and Slack's formula a rough one for the crystal, with no scattering calculated and the anharmonicity guessed from Poisson's ratio. In our test on 51 measured crystals, with r²SCAN's elastic constants, Slack's was typically off by a factor of 2.6, either way. The ground state's own program gives the stresses. Our own scripts fit the elastic constants to them, and apply the published formulas."}, "structure": {"cell": {"a": 6.837}, "sites": [["Mg", "8c", 0.25, 0.25, 0.25], ["Pb", "4a", 0, 0, 0]], "relaxed_in": "MS2", "starting_structure": "a measured one from the Crystallography Open Database"}, "values": {"longitudinal_sound_speed_of_a_polycrystal_in_km/s": 3.72, "shear_sound_speed_of_a_polycrystal_in_km/s": 2.18, "Debye_mean_of_the_sound_speeds_in_km/s": 2.41, "highest_sound_speed_in_any_direction_in_km/s": 3.81, "lowest_sound_speed_in_any_direction_in_km/s": 2.01, "acoustic_impedance_of_a_polycrystal_in_MRayl": 19.8, "Debye_temperature_from_the_elastic_constants_in_K": 241, "least_lattice_thermal_conductivity_at_300_K_by_Cahill's_model_in_W/(m_K)": 0.48, "lattice_thermal_conductivity_at_300_K_by_Slack's_formula_in_W/(m_K)": null}, "notes_on_the_results": {"notes": ["Sound, from the elastic constants by VASP's MS2: in a polycrystal 3.72 km/s lengthwise and 2.18 in shear, from a bulk modulus of 39.7 GPa, a shear modulus of 25.3 GPa and a density of 5.32 g/cm³. Its acoustic impedance is 19.8 MRayl.", "The three waves' speeds in km/s are 3.58, 2.30 and 2.30 along a. Over all directions they range from 2.01 to 3.81.", "Debye temperature: 241 K, from a mean speed of 2.41 km/s, which is over the single crystal's directions and weights the slowest waves most.", "Cahill's model gives 0.48 W/(m K) at 300 K for the conductivity that its lattice would have as a glass, which is roughly the least that it could have.", "In MS2 it is a metal, whose electrons carry and scatter heat, so Slack's estimate is left out."]}, "run_times": {"this_calculation": ["The learned potential PET-OMat, finite-difference Hessian to precondition DFT's relaxation, 2 runs (3 atoms): 14 to 15 s each on 4 vCPUs (AMD EPYC).", "VASP, MS2 relaxation in a fixed cell for the elastic constants, 2 runs (3 atoms, 15×15×15 k-mesh, 3 steps): 3.2 to 5.6 min each on 16 vCPUs.", "Together these used 2.4 vCPU-hours."]}}